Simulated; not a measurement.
{"formula": "PdCuSn4", "space_group": "I4/mcm", "property": "Mössbauer parameters", "of": {"nucleus": "119Sn"}, "method": {"name": "r²SCAN", "program": "dft", "known_error": "In our tests its isomer shifts missed 27 measured ones by 0.12 mm/s on average, and its splittings were typically a quarter off, and too large for tin(II)."}, "notes": ["The parameters are for atoms at rest. Velocities are for the γ ray of 23.87 keV. The splitting has the sign of eQVzz, for the excited level's tabulated quadrupole moment Q of −132 mb (Stone, IAEA, INDC(NDS)-0833, 2021).", "The isomer shift is against CaSnO₃ or SnO₂, from the density at the nucleus by a straight line that is fitted to the measured shifts of 27 sites. How well it ranks similar crystals hasn't been tested.", "Spin–orbit coupling is left out, which can move the gradients at and beside Sn. In our tests it moved some heavy elements' by next to nothing, and Bi's in Bi₂Se₃ by over half.", "Where the asymmetry is near 1, the signs and Vzz's axis say little.", "The remaining notes are on the crystal's structure and ground state.", "r²SCAN puts grey tin, the reference for Sn, about 0.1 eV per atom too far below white tin, the metal (against the real difference in Mehl et al., arXiv:2010.07168). So a metal's formation energy can be about 0.1 eV too high for each Sn atom, as our fit to measured intermetallics also finds, with a wide scatter. That changes its energy above the hull only where elemental Sn is a competing phase."], "structure": {"cell": {"a": 6.61, "c": 11.683}, "sites": [["Pd", "4a", 0, 0, 0.25], ["Cu", "4c", 0, 0, 0], ["Sn", "16l", 0.1616, 0.6616, 0.1296]], "relaxed_in": "r²SCAN", "starting_structure": "a calculated one from the Alexandria database"}, "values": {"sites": {"Sn": {"isomer_shift_mm_per_s": 2.43, "quadrupole_splitting_mm_per_s": 0.25, "Vzz_1e21_V_per_m2": -2.68, "asymmetry": 0.93, "Vzz_axis": "at right angles to c"}}}, "ground_state": {"method": "r²SCAN", "program": "dft", "energy_above_hull_meV_per_atom": 125, "magnetic_order": "none"}, "notes_on_the_results": {"notes": ["At Sn, a coarser mesh of k-points changes the quadrupole splitting by 0.02 mm/s.", "By Löwdin's projections, Sn's valence shell holds 1.57 s and 2.56 p electrons, of which the p orbital along the axis of Vzz holds 0.92 electrons, and the two across it 0.82 each on average. These counts move charge from anions to cations, so they compare only between sites with like neighbours, and to about 0.03 electron. In our tests an imbalance of under 0.2 electron followed the gradient poorly. In a few test crystals an s electron was worth about +3.6 mm/s of shift, and a p electron −0.4."]}, "run_times": {"this_property": ["r²SCAN single point with electric field gradients (12 atoms, 800 k-points): 24 s on 16 vCPUs (Intel Xeon).", "r²SCAN single point with electric field gradients (12 atoms, 432 k-points): 54 s on 4 vCPUs (Intel Xeon).", "r²SCAN single point (12 atoms, 432 k-points): 59 s on 4 vCPUs (Intel Xeon).", "Together these used 14 vCPU-minutes."]}}